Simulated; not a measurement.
{"formula": "TlCaCrCl6", "space_group": "P-31c", "property": "band gap", "method": {"name": "HSE06, without phonons or spin–orbit coupling, but for the values that name the coupling", "program": "dft", "known_error": "In our tests on 44 magnetic insulators of 3d metals, HSE06 missed the measured gap, mostly an edge of absorption, by 0.7 eV on average, and was usually too wide."}, "notes": ["Whether the gap is direct is judged in the zone of the magnetic cell, which is twice as large as the crystal's primitive cell and folds its bands.", "Excitations within a partly filled d shell can absorb light far below this gap.", "That is with the moments along c, and is only an estimate, since a magnet's band edges may be other states in the two methods.", "The remaining notes are on the crystal's structure and ground state.", "r²SCAN+U+rVV10 can choose the wrong magnetic order, or give one to a crystal that really has none."], "caution": "The crystal's structure or ground state is in some doubt; see the notes after the results.", "structure": {"cell": {"a": 6.702, "c": 13.169}, "sites": [["Tl", "2b", 0, 0, 0], ["Ca", "2c", "1/3", "2/3", 0.25], ["Cr", "2d", "2/3", "1/3", 0.25], ["Cl", "12i", 0.0398, 0.3892, 0.6443]], "relaxed_in": "r²SCAN+U+rVV10 (U = 1 eV on Cr)", "starting_structure": "a calculated one from the Alexandria database"}, "values": {"band_gap_eV": 3.1, "gap_type": "indirect", "least_direct_gap_eV": 3.13, "band_gap_with_spin_orbit_eV": 3.08, "sizes_of_the_largest_moments_within_atomic_spheres_μB": {"Cr": 2.78}}, "ground_state": {"method": "r²SCAN+U+rVV10", "program": "dft", "energy_above_hull_meV_per_atom": 49, "band_gap_eV": 2.26, "band_gap_with_spin_orbit_eV": 2.23, "magnetic_order": "antiferromagnetic", "kind_of_order_is_decided_in_this_method": false}, "notes_on_the_results": {"notes": ["The gap with spin–orbit coupling is HSE06's, less the 0.02 eV that the coupling takes from the gap in r²SCAN+U+rVV10 on this structure.", "The remaining notes are on the crystal's structure and ground state.", "The magnetic order is undecided, since the lowest states are too close to rank with confidence."]}, "run_times": {"this_property": ["HSE06 single point with band energies (36 atoms, 6 k-points, bands at 8 k-points, spin-polarised): 4.2 min on 32 vCPUs (Intel Xeon)."]}}